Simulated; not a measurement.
{"formula": "MnCrTiO6", "space_group": "P4_2nm", "property": "magnetic ground state among collinear orders", "method": {"name": "r²SCAN+U (U = 1.7 eV on Mn, 1 eV on Cr and 1.4 eV on Ti)", "program": "dft", "known_error": "On oxides and halides with a U in our tests, it told rightly whether a magnet has a net moment or is an antiferromagnet in 158 of 184, missed measured ordered moments by 0.3 μB on average, and gave an order to 10 of 11 that really have none. Its competing phases and elements may have used one too. Put on one zero, their energies agreed within 0.13 meV per atom in nine of ten, but about one magnetic run in fifty ended in another state."}, "notes": ["The moments are spins alone, and a site's is that within a sphere whose radius is about 0.4 of its atom's shortest bond.", "A label such as O1 counts that element's sites, in the structure's order.", "In our tests on oxides, the gap in r²SCAN with a U missed measured ones by 0.5 eV on average, and was about as often too wide as too narrow."], "caution": "Some of these results are doubtful; see the notes after them.", "structure": {"cell": {"a": 4.472, "c": 8.767}, "sites": [["Mn", "2a", 0, 0, 0], ["Cr", "2a", 0, 0, 0.3334], ["Ti", "2a", 0, 0, 0.6631], ["O", "4c", 0.1913, 0.1913, 0.1658], ["O", "4c", 0.1997, 0.1997, 0.8358], ["O", "4c", 0.2002, 0.2002, 0.4991]], "relaxed_in": "r²SCAN+U (U = 1.7 eV on Mn, 1 eV on Cr and 1.4 eV on Ti)", "starting_structure": "a calculated one from the Alexandria database"}, "values": {"magnetic_order": "ferromagnetic", "kind_of_order_is_decided_in_this_method": false, "net_moment_μB_per_formula_unit": 5.0, "magnetisation_T": 0.66, "site_moments_μB": {"Mn": 2.65, "Cr": 1.78, "Ti": 0.06, "O1": -0.03, "O2": -0.07}, "list_of_orders": [{"order": "parallel spins", "energy_meV_per_magnetic_atom": 0}, {"order": "spins opposed in none of the Cr–Mn pairs at 2.92 Å, half at 3.48 Å and all of the Mn–Mn pairs at 4.47 Å", "energy_meV_per_magnetic_atom": 7.4}, {"order": "spins opposed in none of the Cr–Mn pairs at 2.92 Å, 1/4 at 3.48 Å and half of the Mn–Mn pairs at 4.47 Å", "energy_meV_per_magnetic_atom": 8.3}, {"order": "spins opposed in all of the Cr–Mn pairs at 2.92 Å, none at 3.48 Å and none of the Mn–Mn pairs at 4.47 Å", "energy_meV_per_magnetic_atom": 21}, {"order": "Cr opposed to Mn (spins opposed in all of the Cr–Mn pairs at 2.92 Å, all at 3.48 Å and none of the Mn–Mn pairs at 4.47 Å)", "energy_meV_per_magnetic_atom": 43}]}, "ground_state": {"method": "r²SCAN+U", "program": "dft", "energy_above_hull_meV_per_atom": 37}, "notes_on_the_results": {"notes": ["By their coarse meshes of k-points, the list's energies can be several meV off.", "The magnetic order is undecided, since the lowest states are too close to rank with confidence. One of them has opposed spins and no net moment, and the values are for another.", "This is the lowest state found from 20 collinear starts. The list's distances and energies, per Mn or Cr atom, are from rougher runs with fewer k-points, on the structure relaxed from parallel spins. With the two compared states relaxed and with the full k-points, the best other state (spins opposed in none of the Cr–Mn pairs at 2.92 Å, half at 3.48 Å and half of Mn–Mn at 4.47 Å) lies 0.4 meV per Mn or Cr atom higher. The best other state turns over less often than the simplest orders do, as with two layers up and two down. Against parallel spins, one of the simplest lies at +3.9 meV per Mn or Cr atom with the full k-points, and any that had only a rougher run may lie lower. The gap depends on the order: in r²SCAN+U and on the same k-points, another state, with opposed spins and no net moment, has a gap that is 0.46 eV wider. The list leaves out further states, from +13.0 up.", "The electrons with a U may settle in several states, and this is the lowest that a search found in this cell."]}}